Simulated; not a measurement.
{"material": "amorphous SiO₂/largely crystalline HfO₂ with an oxide layer of 75% Po and 25% Dy", "family": "dipole layers between amorphous silica and largely crystalline hafnia", "design": {"dopant": "Dy", "codopant": "Po", "share": 75}, "added_cations_1e14_per_cm2": {"Dy": 1.81, "Po": 5.44}, "method": "Learned potentials made this structure. NEP89 quenched the two films, and PET-MAD relaxed them, and then, with every mass set to 25 u, melted the middle of the stack at 5000 K, held it at 3200 K for 4.5 ps, cooled it to 1400 K in 9 ps and then to 100 K, and relaxed it. r²SCAN in our DFT code at 500 eV (PAW, Γ point, dipole correction) then relaxed it for up to 12 steps, towards 0.12 eV/Å. Atoms tagged 0 stayed where the potentials put them, and those tagged 2 moved as one body. The undoped stacks' and crystalline oxides' values were calculated beforehand in our DFT code, with the same PAW files. A threshold shift is the vacuum step of a blank, which is the same stack with a layer of HfO₂, less this stack's. The learned potential is poor for open 4f shells, so it melted Y in place of Dy, and only the DFT relaxation tells the two apart. There Dy is trivalent, with its 4f electrons held in the core, so their levels are left out of the gap.", "check_against_measurements": "This method missed its check: for six elements, differences between mean shifts were 0.32 V off, where 0.25 was allowed and predicting no change gives 0.44. That supports a large change's direction, and not its size. The other quantities are unchecked. Measured with Dy alone, in other stacks: about −0.25 V from a 1 nm cap, of which an unknown share reached the interface (Van Elshocht et al., Journal of Vacuum Science and Technology B 27, 209, 2009). No measured shift was compared for Po.", "limits": "There is no silicon channel, gate metal or fixed charge, and the layer was put at the interface by hand. The potentials have no explicit long-range electrostatics. PET-MAD's energies favour large dipoles more than r²SCAN's do, so it probably exaggerates differences between layers. The slab's free faces can set its gap. The melt's height is fixed by an assumed volume for each oxide, which the added thickness mostly repeats.", "note": "This is one small glass. Its step scatters from glass to glass by 0.6 to 1.2 V, depending on the layer, so only the mean of many is a prediction. A state's shares are as our DFT code divides it among the atoms, and another division would give other shares.", "caution": "Some of these results are doubtful; see the notes after them.", "zero_of_the_shifts": "The blank only adds HfO₂ to HfO₂, which should shift nothing, yet its vacuum step lies 0.26 ± 0.05 V from that of the stack with no layer, for an unknown cause. So the zero of these shifts is unsure by about that much, and those from the blank were mostly more negative than the measured ones.", "threshold_shift_of_all_cells_V": {"mean": -0.756, "standard_error": 0.068, "cells": 127, "mean_from_the_stack_with_no_layer": -0.495}, "r2SCAN": {"vacuum_step_hafnia_less_silica_eV": -0.973, "slab_gap_eV": 3.345, "highest_filled_state_shares": {"Si": 0.02, "O": 0.95, "Hf": 0.02, "Po": 0.0, "Dy": 0.01}, "lowest_empty_state_shares": {"Si": 0.02, "O": 0.48, "Hf": 0.01, "Po": 0.48, "Dy": 0.0}, "threshold_shift_V": -0.643, "largest_force_left_eV_per_angstrom": 0.516, "dopants": {"Dy": {"effective_coordination_number": 4.85, "oxygen_bond_angstrom": 2.248, "share_of_its_oxygens_on_Si": 0.27, "share_of_its_oxygens_on_Hf": 0.73}, "Po": {"effective_coordination_number": 3.88, "oxygen_bond_angstrom": 2.105, "share_of_its_oxygens_on_Si": 0.45, "share_of_its_oxygens_on_Hf": 0.35}}, "Si_O_Si_bridges": 40, "oxygens_on_one_Si": 17, "O_O_bonds": 0}, "structure_from_the_learned_potentials": {"cell_angstrom": [10.5, 10.5, 29.0], "elements": "Si O Si O O O O O O Si O O O O Si Si O Si O Si O O O O Si O Si Si O O Si O O Si Si Si O O O Si O Si O O O Si Si Si Si O O O O O O O O O O O Si Si O O Si O O Si O O O O Hf O O O O O O O O O O O Hf Hf Hf O Hf O O O O O Hf Hf O O Hf O Hf O O O Hf O O O O Hf Hf O O Hf O O O O Hf Hf O O Hf Hf O O Hf O O Hf O O O Hf Hf O O O Hf O Hf O Hf O Po O O O Po Dy Po O O O O O O O O O Dy O Po Po O O Po", "tags": "11101010110010101110000110000110000010011010110111100110111000100001110011112122211211121222111221212222121122212221211121121112211112211221222211111111111111111111111", "positions_angstrom": [[4.189, 9.664, 19.382], [10.371, 1.065, 10.04], [2.216, 5.127, 15.733], [9.895, 1.526, 5.932], [6.978, 4.092, 12.087], [2.95, 8.216, 5.209], [4.183, 8.475, 20.504], [3.954, 6.67, 8.634], [8.079, 2.475, 10.343], [8.837, 1.057, 10.592], [7.539, 0.433, 5.163], [5.524, 9.154, 5.134], [2.432, 8.585, 10.582], [8.316, 4.594, 7.575], [5.72, 7.647, 11.293], [4.426, 3.384, 8.457], [1.537, 1.86, 15.032], [6.995, 5.245, 8.31], [4.106, 0.758, 11.102], [0.412, 2.685, 6.474], [1.203, 8.597, 7.121], [1.874, 0.763, 8.099], [1.94, 2.366, 6.058], [7.256, 7.653, 11.709], [5.48, 4.77, 12.407], [10.326, 4.081, 5.909], [7.068, 9.426, 5.604], [8.041, 10.284, 8.204], [0.317, 2.795, 8.103], [6.42, 6.743, 7.874], [3.525, 2.442, 11.238], [9.375, 7.399, 7.155], [2.1, 6.208, 6.704], [9.219, 7.242, 5.537], [4.06, 9.236, 5.864], [2.875, 1.327, 6.909], [7.484, 2.022, 14.623], [3.12, 4.274, 8.129], [8.546, 5.795, 5.212], [8.041, 4.018, 10.86], [5.16, 6.126, 11.516], [1.636, 7.568, 5.931], [5.832, 5.189, 13.942], [5.764, 4.244, 8.104], [7.503, 5.161, 9.846], [2.762, 2.586, 14.284], [8.265, 1.59, 6.04], [5.119, 7.713, 8.33], [1.235, 7.463, 10.319], [7.608, 9.306, 13.784], [7.93, 10.4, 9.805], [0.289, 7.352, 5.004], [3.415, 0.221, 5.865], [0.58, 7.045, 11.731], [5.532, 8.278, 9.797], [9.588, 9.929, 7.868], [9.578, 4.316, 11.286], [4.54, 2.918, 9.978], [2.377, 3.787, 18.532], [7.849, 1.303, 7.619], [10.303, 8.498, 7.918], [2.657, 5.803, 8.178], [1.639, 6.171, 9.407], [7.112, 9.356, 7.236], [8.732, 4.411, 6.031], [4.313, 8.902, 7.415], [8.168, 8.371, 5.003], [1.073, 1.784, 9.17], [8.764, 0.589, 12.149], [0.028, 8.178, 9.484], [4.19, 2.051, 7.555], [7.878, 3.098, 5.538], [7.659, 10.064, 18.553], [7.537, 9.478, 16.614], [9.533, 3.537, 18.211], [4.146, 5.997, 20.26], [0.648, 4.298, 23.996], [2.332, 4.229, 14.335], [4.15, 4.299, 23.996], [0.649, 9.548, 23.997], [9.401, 1.889, 21.987], [4.212, 0.629, 20.106], [5.546, 9.177, 18.613], [7.649, 9.547, 23.996], [7.71, 5.163, 14.656], [4.091, 4.86, 18.514], [5.942, 7.363, 19.896], [4.151, 9.547, 23.996], [2.35, 7.49, 19.941], [5.9, 9.865, 22.177], [5.898, 1.892, 21.987], [9.401, 9.864, 22.176], [0.602, 6.063, 20.375], [4.297, 3.692, 12.195], [0.638, 4.857, 18.697], [2.399, 8.397, 23.567], [4.146, 7.107, 23.934], [5.719, 3.635, 18.156], [9.4, 3.148, 23.569], [9.086, 6.36, 13.256], [4.15, 5.732, 22.466], [7.652, 4.298, 23.997], [7.652, 7.106, 23.937], [4.151, 1.858, 23.943], [9.362, 7.442, 19.845], [2.399, 4.616, 22.178], [5.98, 6.169, 18.294], [7.463, 4.267, 16.386], [9.401, 4.612, 22.174], [5.9, 3.147, 23.57], [9.401, 8.396, 23.568], [7.667, 0.788, 20.306], [0.65, 7.106, 23.94], [4.151, 0.485, 22.471], [2.394, 7.143, 21.983], [0.649, 8.558, 20.049], [0.651, 1.857, 23.942], [7.807, 6.987, 15.41], [7.636, 4.808, 18.404], [0.644, 10.046, 18.572], [2.402, 1.895, 21.988], [7.631, 3.345, 19.874], [9.392, 2.174, 19.832], [2.4, 3.149, 23.571], [0.618, 0.755, 20.356], [9.399, 0.877, 18.214], [2.272, 2.235, 19.812], [5.901, 4.615, 22.178], [5.901, 7.14, 21.985], [5.921, 2.21, 19.746], [7.6, 8.556, 19.995], [9.412, 8.869, 18.348], [7.639, 6.026, 20.304], [7.651, 0.482, 22.469], [0.649, 5.734, 22.467], [1.631, 6.593, 15.175], [4.156, 3.167, 20.036], [7.65, 1.856, 23.939], [0.651, 0.484, 22.47], [0.968, 9.315, 16.651], [7.652, 5.731, 22.467], [9.403, 7.14, 21.985], [5.9, 8.397, 23.566], [2.401, 9.868, 22.179], [9.12, 8.32, 12.489], [4.861, 8.689, 12.291], [9.486, 4.136, 14.292], [9.364, 6.086, 18.322], [10.497, 7.75, 15.931], [0.208, 2.346, 16.541], [0.161, 5.009, 12.876], [4.19, 2.424, 15.006], [10.353, 8.705, 14.156], [6.341, 1.155, 18.052], [2.702, 2.003, 12.713], [0.934, 4.496, 16.569], [2.73, 9.34, 18.743], [5.606, 10.496, 14.813], [2.2, 6.331, 18.379], [2.092, 2.424, 10.272], [5.932, 2.387, 16.214], [1.554, 1.368, 18.075], [3.151, 9.812, 12.116], [6.369, 8.561, 15.366], [3.624, 5.122, 16.515], [0.588, 3.342, 20.191], [6.813, 0.773, 13.256]]}, "structure_after_r2SCAN": {"cell_angstrom": [10.5, 10.5, 29.0], "elements": "Si O Si O O O O O O Si O O O O Si Si O Si O Si O O O O Si O Si Si O O Si O O Si Si Si O O O Si O Si O O O Si Si Si Si O O O O O O O O O O O Si Si O O Si O O Si O O O O Hf O O O O O O O O O O O Hf Hf Hf O Hf O O O O O Hf Hf O O Hf O Hf O O O Hf O O O O Hf Hf O O Hf O O O O Hf Hf O O Hf Hf O O Hf O O Hf O O O Hf Hf O O O Hf O Hf O Hf O Po O O O Po Dy Po O O O O O O O O O Dy O Po Po O O Po", "tags": "11101010110010101110000110000110000010011010110111100110111000100001110011112122211211121222111221212222121122212221211121121112211112211221222211111111111111111111111", "positions_angstrom": [[3.511, 9.804, 18.954], [10.311, 1.108, 10.009], [1.699, 5.082, 15.425], [9.895, 1.526, 5.932], [6.855, 4.112, 12.067], [2.95, 8.216, 5.209], [3.458, 8.596, 20.043], [3.954, 6.67, 8.634], [7.923, 2.488, 10.264], [8.784, 1.121, 10.542], [7.539, 0.433, 5.163], [5.524, 9.154, 5.134], [2.302, 8.567, 10.743], [8.316, 4.594, 7.575], [5.536, 7.408, 11.233], [4.426, 3.384, 8.457], [0.88, 1.802, 14.661], [6.98, 5.261, 8.269], [4.051, 0.673, 11.034], [0.412, 2.685, 6.474], [1.203, 8.597, 7.121], [1.874, 0.763, 8.099], [1.94, 2.366, 6.058], [6.979, 7.263, 11.944], [5.245, 4.652, 12.235], [10.326, 4.081, 5.909], [7.068, 9.426, 5.604], [8.041, 10.284, 8.204], [0.317, 2.795, 8.103], [6.404, 6.738, 7.785], [3.444, 2.29, 11.166], [9.375, 7.399, 7.155], [2.1, 6.208, 6.704], [9.219, 7.242, 5.537], [4.06, 9.236, 5.864], [2.875, 1.327, 6.909], [7.049, 1.824, 14.453], [3.12, 4.274, 8.129], [8.546, 5.795, 5.212], [7.933, 4.024, 10.806], [4.921, 5.875, 11.208], [1.636, 7.568, 5.931], [5.424, 5.184, 13.751], [5.764, 4.244, 8.104], [7.433, 5.207, 9.824], [2.264, 2.403, 14.165], [8.265, 1.59, 6.04], [5.119, 7.702, 8.307], [1.195, 7.47, 10.339], [7.216, 9.454, 13.392], [7.902, 10.4, 9.803], [0.289, 7.352, 5.004], [3.415, 0.221, 5.865], [0.352, 6.977, 11.661], [5.602, 8.184, 9.79], [9.588, 9.929, 7.868], [9.455, 4.273, 11.234], [4.528, 2.882, 9.97], [1.738, 4.271, 18.39], [7.849, 1.303, 7.619], [10.303, 8.498, 7.918], [2.657, 5.803, 8.178], [1.636, 6.181, 9.408], [7.112, 9.356, 7.236], [8.732, 4.411, 6.031], [4.313, 8.902, 7.415], [8.168, 8.371, 5.003], [1.045, 1.766, 9.147], [8.667, 0.727, 12.104], [-0.019, 8.165, 9.475], [4.19, 2.051, 7.555], [7.878, 3.098, 5.538], [7.019, 10.172, 17.968], [6.614, 9.699, 16.053], [8.826, 3.65, 17.745], [3.368, 6.188, 19.691], [-0.047, 4.44, 23.5], [1.98, 4.073, 14.119], [3.455, 4.44, 23.5], [-0.046, 9.689, 23.5], [8.706, 2.031, 21.491], [3.576, 0.758, 19.672], [4.857, 9.308, 18.181], [6.955, 9.688, 23.5], [7.365, 5.245, 14.281], [3.633, 4.897, 18.162], [5.256, 7.548, 19.414], [3.456, 9.688, 23.5], [1.576, 7.653, 19.403], [5.206, 10.006, 21.68], [5.203, 2.033, 21.491], [8.706, 10.005, 21.68], [-0.054, 6.23, 19.878], [4.193, 3.438, 12.208], [-0.124, 4.987, 18.213], [1.704, 8.538, 23.071], [3.452, 7.248, 23.438], [5.236, 3.723, 17.743], [8.706, 3.289, 23.073], [8.939, 6.316, 13.187], [3.455, 5.874, 21.97], [6.957, 4.439, 23.501], [6.957, 7.247, 23.441], [3.456, 1.999, 23.447], [8.715, 7.599, 19.352], [1.705, 4.758, 21.682], [5.331, 6.274, 17.872], [6.988, 4.37, 15.972], [8.706, 4.753, 21.678], [5.205, 3.288, 23.074], [8.706, 8.538, 23.072], [7.001, 0.87, 19.799], [-0.045, 7.247, 23.444], [3.456, 0.626, 21.975], [1.699, 7.284, 21.487], [-0.069, 8.79, 19.604], [-0.044, 1.998, 23.446], [7.316, 7.1, 15.032], [7.013, 4.92, 18.041], [0.021, 10.271, 18.07], [1.707, 2.036, 21.492], [7.007, 3.459, 19.51], [8.739, 2.272, 19.361], [1.705, 3.29, 23.075], [-0.064, 0.935, 19.862], [8.722, 0.976, 17.693], [1.563, 2.486, 19.364], [5.206, 4.756, 21.682], [5.206, 7.282, 21.488], [5.334, 2.26, 19.32], [6.972, 8.68, 19.404], [8.834, 8.938, 17.69], [6.976, 6.174, 19.828], [6.956, 0.624, 21.973], [-0.045, 5.875, 21.971], [1.031, 6.402, 14.663], [3.569, 3.253, 19.52], [6.955, 1.997, 23.442], [-0.043, 0.626, 21.974], [0.532, 9.469, 16.219], [6.957, 5.873, 21.971], [8.708, 7.281, 21.489], [5.205, 8.539, 23.07], [1.706, 10.01, 21.683], [8.935, 8.196, 12.296], [4.601, 8.309, 12.233], [9.141, 4.048, 14.136], [8.652, 6.222, 17.841], [10.13, 7.774, 15.85], [-0.676, 2.508, 15.895], [-0.014, 5.016, 12.846], [3.538, 2.239, 15.114], [9.853, 8.742, 13.987], [5.728, 1.266, 17.592], [2.539, 1.784, 12.636], [0.419, 4.426, 16.223], [2.048, 9.538, 18.313], [4.81, 10.426, 13.735], [0.896, 6.887, 17.606], [2.055, 2.422, 10.231], [5.467, 2.543, 15.855], [0.852, 1.669, 17.643], [3.217, 9.838, 12.316], [5.868, 8.531, 14.704], [3.043, 5.29, 16.265], [-0.16, 3.512, 19.748], [6.6, 0.855, 12.818]]}, "notes_on_the_results": {"known_limit": "Where our DFT code holds a lanthanide's 4f shell in the core, it uses pslibrary's PAW files with an added f projector. That projector was set by agreement with VASP, so a repeat in VASP isn't wholly independent. "}, "run_times": ["melt and quench of 2 cells with the learned potential PET-MAD, 64 runs (167 atoms): 2,096 to 4,806 s each on 4 vCPUs (AMD EPYC, Intel Xeon).", "r²SCAN relaxation in our DFT code, 128 runs (167 atoms): 538 to 2,374 s each on 16 vCPUs (AMD EPYC, Intel Xeon).", "HSE06 single point in our DFT code, 4 runs (167 atoms): 766 to 1,958 s each on 16 vCPUs (AMD EPYC, Intel Xeon)."]}